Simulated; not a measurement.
{"formula": "HfI4", "space_group": "C2/c", "property": "point defect", "of": {"defect": "Nb on Hf's site"}, "method": {"name": "r²SCAN+rVV10 supercell at one k-point, searched from several starting structures in PBEsol, corrected for its size, and set against HSE06's band edges", "program": "VASP 6.6.1, with our DFT code for the band edges and the permittivity, and pydefect 0.10.1 for the correction"}, "notes": ["Charges from +1 to −3 were calculated, in a supercell of 60 atoms whose images lie 11.8 Å apart. There, at one mean-value k-point, away from Γ, VASP relaxed 23 defect structures with PBEsol, and then, with r²SCAN+rVV10, the best at each charge that the defect held. A relaxation stops, often at its first step in the second functional, once it is predicted to gain under 4 meV more in the first or 8 meV in the second, and that gain is counted. One that runs out of steps may have up to 50 meV left. The size correction (after Kumagai and Oba) uses a static permittivity of 5.5 to 9.0 by axis.", "I₂ is taken as no richer than at 1000 K and 1 bar, and all else is at 0 K.", "Each charge's spin was chosen at a k-point that splits degenerate levels, and in PBEsol unless another came close there, so a higher one may be the true one. Only the nearest neighbours are listed, so longer bonds may be left out. HSE06 often makes so wide a gap too narrow, by a few tenths of an eV or, in the widest, by over 2 eV, so levels may lie further from one edge or both than is given, and one just inside the true gap may be missed. The edges' error also passes into the formation energies of charged states, and of those with a shallow or localised carrier.", "The remaining notes are on the crystal's structure and ground state.", "The gap of a halide in r²SCAN+rVV10 is typically 25 to 35% too narrow, by our tests.", "With spin–orbit coupling a gap in r²SCAN+rVV10 is usually too narrow, so it needn't be nearer the real one than the gap without."], "caution": "Some of these results are doubtful; see the notes after them.", "structure": {"cell": {"a": 11.801, "b": 11.813, "c": 12.918, "beta": 116.36}, "sites": [["Hf", "8f", 0.0772, 0.1385, 0.1248], ["I", "8f", 0.0535, 0.3658, 0.115], ["I", "8f", 0.0633, 0.1161, 0.6201], ["I", "8f", 0.1742, 0.1172, 0.37], ["I", "8f", 0.1898, 0.3759, 0.8645]], "relaxed_in": "r²SCAN+rVV10", "starting_structure": "a measured one from the Crystallography Open Database"}, "values": {"host_band_gap_eV": 2.86, "stable_charges": [1, 0, -1], "further_charges_may_be_stable": true, "transition_levels": [{"charges": "+1/0", "above_valence_band_eV": 0.96, "below_conduction_band_eV": 1.91}, {"charges": "0/-1", "above_valence_band_eV": 1.97, "below_conduction_band_eV": 0.9}], "formation_energy_with_fermi_level_at_valence_band_top_eV": {"+1": 0.66, "0": 1.62, "-1": 3.58, "-2": 6.6}, "formation_energy_with_fermi_level_in_mid_gap_eV": 1.62, "growth_for_these_energies": {"favours_the_defect": "most", "chemical_potentials_from_elements_at_0_K_eV": {"Nb": 0.0, "Hf": -0.88}, "in_equilibrium_with": ["I₂ gas at 1000 K and 1 bar", "elemental Nb"]}, "unpaired_electrons": {"+1": 0, "0": 1, "-1": 2}, "capture_of_a_carrier": {"charge_before": 1, "captures": "electron", "zero_phonon_line_eV": 1.91, "relaxation_energy_eV": 0.19, "mean_phonon_energy_meV": 19, "huang_rhys_factor": 10.3, "classical_barrier_to_nonradiative_capture_eV": 3.83, "emission_peak_if_radiative_eV": 1.71, "emission_width_at_300_K_eV": 0.24}}, "ground_state": {"method": "r²SCAN+rVV10", "program": "our DFT code", "energy_above_hull_meV_per_atom": 0, "magnetic_order": "none"}, "notes_on_the_results": {"notes": ["Aligned by the mean electrostatic potential, HSE06's valence-band top lies 0.31 eV below r²SCAN+rVV10's, and its conduction-band bottom 0.24 eV above r²SCAN+rVV10's, whose gap is 2.31 eV with the supercell's settings. These values leave out spin–orbit coupling, which narrows the ground state's gap by 0.28 eV. Unless it is said below, a deep level stays put while those edges move, so its depth changes by that edge's shift.", "At a charge of +1, it has 6 I at 2.62 to 2.99 Å, where Hf had 6 I at 2.70 to 3.01 Å. At a charge of 0, with one unpaired electron and 94% of the atoms' spin on one Nb, it has 6 I at 2.67 to 3.00 Å, where Hf had 6 I at 2.70 to 3.01 Å. At a charge of −1, with two unpaired electrons and 94% of the atoms' spin on one Nb, it has 6 I at 2.74 to 2.98 Å, where Hf had 6 I at 2.70 to 3.01 Å.", "At a charge of +1 the defect can capture an electron from the conduction-band bottom, which frees 1.91 eV. The atoms then move, by 2.2 amu^½ Å in mass-weighted distance, and give 0.19 eV to phonons, so the emission peaks at 1.71 eV. Of that relaxation, 0.10 eV is the correction for the cell's size, mostly for the ions' polarisation beyond it. The motion and its forces are only those within the cell. By the forces that set off that motion, the phonons' mean energy is 19 meV, and so the Huang–Rhys factor is 10. That makes the band 0.14 eV wide at half its height in the cold, and 0.24 eV at 300 K. The two states' parabolas cross 3.8 eV up, which is the classical barrier to capture without light. Any error in HSE06's gap passes into these energies. Stiff modes rule the phonons' mean energy, so the Huang–Rhys factor is a lower bound. In our tests in GaN, this method's emission peaks were 0.15 to 0.9 eV too low.", "Where Nb has a partly filled d or f shell, its levels are less sure, since r²SCAN misplaces such a shell. At a charge of −3 a state with two unpaired electrons lay lowest in PBEsol, but had some of its charge in a band. So the one that was kept, with no unpaired electrons, may be an excited state, and that charge more stable than it seems.", "With the Fermi level at the valence-band top, the formation energy is 10.53 eV at a charge of −3. By these runs that charge is never stable, and in a larger cell the defect may not keep it.", "The remaining notes are on the crystal's structure and ground state.", "The ground state's band edges weren't searched for again with spin–orbit coupling, so its gap with that may be too wide."], "on_the_method": {"known_error": "Twenty donors' levels were 0.15 eV from measured ones on average, but the seven deeper than 0.1 eV were 0.4 off and the worst 1.4; formation energies were 0.5 eV off for Schottky and Frenkel pairs, nearly all in halides, and a like calculation of neutral oxygen vacancies was 0.8 eV off."}}, "run_times": {"this_property": ["Our DFT code, r²SCAN single point (20 atoms, 12 k-points): 16 s on 4 vCPUs (AMD EPYC).", "Our DFT code, r²SCAN single point (20 atoms, 75 k-points): 20 s on 16 vCPUs (AMD EPYC).", "Our DFT code, r²SCAN single point with band energies, 2 runs (20 atoms): 16 s (30 k-points, bands at 4 k-points) and 37 s (12 k-points, bands at 42 k-points) on 16 vCPUs.", "Our DFT code, r²SCAN single point with band energies (20 atoms, 12 k-points, bands at 5 k-points): 25 s on 4 vCPUs (AMD EPYC).", "Our DFT code, HSE06 single point with band energies (20 atoms, 12 k-points, bands at 1 k-point): 6.4 min on 32 vCPUs (Intel Xeon).", "Our DFT code, r²SCAN DFPT Γ-point phonons, permittivity and Born charges with their ground state (20 atoms, 24 k-points, further k-points of its own for the field's response): 4.4 min on 16 vCPUs (Intel Xeon).", "pydefect, finite-size charge corrections, 27 runs: 2 to 3 s each on 4 vCPUs, summing to 70 s.", "Its runs, timed or not, include those on the perfect crystal, and any on an element, but not those behind its hull of competing phases."]}}